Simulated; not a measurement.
{"formula": "CaBi3O7", "space_group": "Pnma", "property": "electric field gradients and quadrupole couplings", "method": {"name": "r²SCAN", "program": "dft", "known_error": "In our tests on 74 crystals, 83 quadrupole couplings of various elements lay typically 10% from the measured ones, and within 25% four times in five, though small ones can be far off."}, "notes": ["The gradients are for atoms at rest. Vzz is the tensor's principal value of largest size. A coupling is the size of eQVzz/h, for the isotope's tabulated quadrupole moment Q (Stone, IAEA, INDC(NDS)-0833, 2021, and for Bi arXiv:2503.19488). A site's number counts its element's sites in the structure's order. The gradients are calculated with harder PAW data than usual, which can change the gradients at elements other than Bi by about a tenth.", "Spin–orbit coupling is left out, which can move the gradients at and beside Bi. In our tests it moved some heavy elements' by next to nothing, and Bi's in Bi₂Se₃ by over half."], "caution": "Some of these results are doubtful; see the notes after them.", "values": {"sites": {"Ca": {"Vzz_1e21_V_per_m2": 2.19, "asymmetry": 0.56, "isotope": "43Ca", "quadrupole_coupling_size_MHz": 2.16, "highest_NQR_line_MHz": 0.448}, "Bi1": {"Vzz_1e21_V_per_m2": -12.9, "asymmetry": 0.09, "Vzz_axis": "towards a neighbouring O", "isotope": "209Bi", "quadrupole_coupling_size_MHz": 131, "highest_NQR_line_MHz": 21.9}, "Bi2": {"Vzz_1e21_V_per_m2": -23.8, "asymmetry": 0.37, "Vzz_axis": "at 64° to its shortest bond (to O)", "isotope": "209Bi", "quadrupole_coupling_size_MHz": 243, "highest_NQR_line_MHz": 40.0}, "O1": {"Vzz_1e21_V_per_m2": 15.5, "asymmetry": 0.28, "isotope": "17O", "quadrupole_coupling_size_MHz": 9.61, "highest_NQR_line_MHz": 2.84}, "O2": {"Vzz_1e21_V_per_m2": 10.1, "asymmetry": 0.31, "isotope": "17O", "quadrupole_coupling_size_MHz": 6.26, "highest_NQR_line_MHz": 1.84}, "O3": {"Vzz_1e21_V_per_m2": 10.5, "asymmetry": 0.57, "isotope": "17O", "quadrupole_coupling_size_MHz": 6.48, "highest_NQR_line_MHz": 1.84}, "O4": {"Vzz_1e21_V_per_m2": 10.9, "asymmetry": 0.71, "isotope": "17O", "quadrupole_coupling_size_MHz": 6.75, "highest_NQR_line_MHz": 1.87}}}, "structure": {"cell": {"a": 10.975, "b": 10.996, "c": 5.638}, "sites": [["Ca", "4c", 0.1526, 0.25, 0.2], ["Bi", "4c", 0.36, 0.25, 0.7037], ["Bi", "8d", 0.1288, 0.0125, 0.6631], ["O", "4c", 0.0429, 0.25, 0.8201], ["O", "8d", 0.0431, 0.0832, 0.3418], ["O", "8d", 0.2107, 0.6244, 0.9642], ["O", "8d", 0.2138, 0.6281, 0.4552]], "relaxed_in": "r²SCAN", "starting_structure": "a calculated one from the Alexandria database"}, "ground_state": {"method": "r²SCAN", "program": "dft", "energy_above_hull_meV_per_atom": 112, "magnetic_order": "none"}, "notes_on_the_results": {"notes": ["By Löwdin's projections, Bi1's p orbital along the axis of Vzz holds 0.57 electrons, and the two across it 0.57 each on average; Bi2's p orbital along the axis of Vzz holds 0.59 electrons, and the two across it 0.52 each on average. These counts move charge from anions to cations, so they compare only between sites with like neighbours, and to about 0.03 electron. In our tests an imbalance of under 0.2 electron followed the gradient poorly.", "At Ca, O1, O2, O3 and O4, a coarser mesh of k-points may change the gradient by up to a quarter, or by 0.04 × 10²¹ V/m² where it is small.", "The remaining notes are on the crystal's structure and ground state.", "The ground state's Fermi level lies about 0.4 eV below a gap of about 0.4 eV, with 4 holes between them for every 44 atoms.", "By the formula's charges, its Bi has a partly filled s shell, so in the real crystal those ions may split into two valences and open a gap. In our tests BaBiO₃, SrBiO₃ and BiO₂ were metals with one Bi site, but had gaps in lower forms with two."]}, "run_times": {"this_property": ["r²SCAN single point with electric field gradients, 2 runs (44 atoms, 800 eV cutoff): 90 s (90 k-points) and 98 s (160 k-points) on 16 vCPUs (AMD EPYC).", "r²SCAN single point (44 atoms, 160 k-points): 69 s on 16 vCPUs (AMD EPYC).", "Together these used 69 vCPU-minutes."]}}